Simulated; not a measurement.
{"formula": "KSnVO5", "space_group": "C2/c", "property": "band gap", "method": {"name": "HSE06, without phonons or spin–orbit coupling, but for the values that name the coupling", "program": "dft", "known_error": "In our tests on 25 oxides of early transition metals to which it gave 2 to 4 eV, HSE06 missed the measured gap, mostly an edge of absorption, by 0.4 eV on average, and was usually too wide."}, "notes": ["The change that spin–orbit coupling makes to the gap is from HSE06 made self-consistent with it.", "Coordinates of k are in the reciprocal axes of the conventional cell."], "values": {"band_gap_eV": 3.81, "gap_type": "indirect", "valence_top_at": "zone-boundary point k = (0.5, 0.5, 0)", "conduction_bottom_at": "zone-boundary point k = (0, 1, 0)", "least_direct_gap_eV": 3.84, "least_direct_gap_at": "zone-boundary point k = (0, 1, 0)", "band_gap_with_spin_orbit_eV": 3.81, "gap_type_with_spin_orbit": "indirect, but nearly direct", "least_direct_gap_with_spin_orbit_eV": 3.84}, "structure": {"cell": {"a": 7.108, "b": 9.517, "c": 7.363, "beta": 114.14}, "sites": [["K", "4e", 0, 0.3352, 0.25], ["Sn", "4a", 0, 0, 0], ["V", "4e", 0, 0.6872, 0.25], ["O", "4e", 0, 0.0691, 0.25], ["O", "8f", 0.0907, 0.2047, 0.6169], ["O", "8f", 0.1917, 0.4204, 0.9053]], "relaxed_in": "r²SCAN", "starting_structure": "a calculated one from the Alexandria database"}, "ground_state": {"method": "r²SCAN", "program": "dft", "energy_above_hull_meV_per_atom": 33, "band_gap_eV": 2.69, "band_gap_with_spin_orbit_eV": 2.69, "magnetic_order": "none"}, "run_times": {"this_property": ["HSE06 single point with band energies, 2 runs (16 atoms): 18 s (3×3×3 k-mesh, bands at 2 k-points) and 23 s (45 k-points, bands at 6 k-points) on 16 vCPUs (Intel Xeon).", "HSE06+SOC single point with band energies (16 atoms, 3×3×3 k-mesh, bands at 2 k-points): 2.6 min on 16 vCPUs (Intel Xeon).", "Together these used 52 vCPU-minutes."]}}